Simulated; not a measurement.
{"formula": "ZnSnSbP", "space_group": "Cc", "property": "surface energy and band edges", "of": {"face": "(1 1 0)", "terminations": ["half a plane of Sb, with Zn at 0.91 Å beneath it as cut", "half a plane of Sb, with Zn at 0.68 Å beneath it as cut"]}, "method": {"name": "r²SCAN+rVV10 on a slab, with HSE06 for the band edges that are marked so", "program": "dft", "known_error": "In our tests on ten faces, ionisation energies were on average 0.4 eV off in HSE06 and 0.8 in r²SCAN, and up to 1.1 and 1.7 too low (MgO), and seven faces' affinities 0.3 and 0.4 eV off on average, and up to 0.9 and 1.2; the surface energy is untested."}, "notes": ["The band edges are the crystal's own, and leave out the face's states in the gap, which either side may hold.", "The cut leaves half of one plane on each side, and a face that ends in a whole plane can have very different values.", "The cut breaks 5.1 Zn–Sb (2.63 to 2.64 Å), 2.5 Sn–Sb (2.79 to 2.80 Å) and 2.5 Zn–P (2.37 Å) bonds per nm², for the two new faces together.", "The slab's two sides differ, so its energy and stress are their means, and any pair of numbers is in the order of the terminations.", "The slab is bare and stoichiometric. A learned potential (PET-OMat) chose its cut and starting positions, from which r²SCAN+rVV10 relaxed it, with its middle held. A reconstruction may have been missed.", "The values leave out spin–orbit coupling.", "The remaining notes are on the crystal's structure and ground state.", "Without spin–orbit coupling, a narrow gap in r²SCAN+rVV10 of a compound of Sb, Te, Hg or Tl can be too wide as well as too narrow."], "caution": "Some of these results are doubtful; see the notes after them.", "values": {"mean_surface_energy_J_per_m2": 0.76, "ionisation_energy_eV": [4.6, 4.25], "electron_affinity_eV": [4.01, 3.66], "ionisation_energy_hse06_eV": [4.7, 4.34], "electron_affinity_hse06_eV": [3.77, 3.4], "empty_surface_states_below_conduction_bottom_eV": 0.44, "mean_tensile_surface_stress_averaged_over_directions_N_per_m": 1.8, "outer_atoms_move_out_from_slab_middle_A": [{"Sb": -0.1}, {"Sb": 0.05}]}, "structure": {"cell": {"a": 8.429, "b": 8.431, "c": 7.268, "beta": 125.34}, "sites": [["Zn", "4a", 0, 0.1494, 0], ["Sn", "4a", 0.0378, 0.3886, 0.5008], ["Sb", "4a", 0.1316, 0.1097, 0.7513], ["P", "4a", 0.1564, 0.3652, 0.2499]], "relaxed_in": "r²SCAN+rVV10", "starting_structure": "a calculated one from the Open Quantum Materials Database", "slab": {"atoms": 64, "thickness_A": 21.3, "surface_cell": {"a": 7.27, "b": 11.14, "gamma": 102.4}}}, "ground_state": {"method": "r²SCAN+rVV10", "program": "dft", "energy_above_hull_meV_per_atom": 24, "magnetic_order": "none"}, "notes_on_the_results": {"notes": ["Relaxing moves Zn atoms by up to 1.2 Å, so the values are of a face that has rearranged, and may no longer end as it was cut.", "Another cut of this face gives 0.76 J/m², as the mean of its two sides."]}, "run_times": {"this_property": ["The learned potential PET-OMat, first guess at the structure, which DFT may not use (8 atoms): 9 s on 4 vCPUs (Intel Xeon).", "The learned potential PET-OMat, screening and relaxations of candidate slabs, 5 runs (at most 128 atoms): from 41 s (1 face) to 5.3 min (14 faces) on 16 vCPUs (AMD EPYC), summing to 9.4 min.", "r²SCAN+rVV10 single point, 20 runs: from 23 s (24 atoms, 12 k-points, cell with vacuum) to 5.5 min (64 atoms, 50 k-points, cell with vacuum) on 16 vCPUs, summing to 33 min.", "r²SCAN+rVV10 single point, 15 runs: from 18 s (8 atoms, 140 k-points) to 4.0 min (48 atoms, 15 k-points, cell with vacuum) on 4 vCPUs, summing to 18 min.", "r²SCAN+rVV10 single point, 5 runs (cell with vacuum): from 4 s (48 atoms, 12 k-points) to 12 s (64 atoms, 50 k-points) on one H100 GPU, summing to 33 s.", "r²SCAN+rVV10 relaxation in a fixed cell (24 atoms, 16 k-points, cell with vacuum, 6 steps): 3.1 min on 4 vCPUs (Intel Xeon 6975P-C).", "r²SCAN+rVV10 relaxation in a fixed cell, 7 runs (cell with vacuum): from 19 s (24 atoms, 16 k-points, 5 steps) to 98 s (64 atoms, 8 k-points, 6 steps) on 16 vCPUs, summing to 7.2 min.", "r²SCAN+rVV10 relaxation in a fixed cell, 3 runs (8 k-points, cell with vacuum): from 6 s (48 atoms, 6 steps) to 7 s (64 atoms, 7 steps) on one H100 GPU, summing to 20 s.", "HSE06 single point with band energies (8 atoms, 75 k-points, bands at 4 k-points): 28 s on 16 vCPUs (AMD EPYC).", "r²SCAN+rVV10 single point with band energies, 2 runs (8 atoms, bands at 1 k-point): 12 s (75 k-points) and 14 s (100 k-points) on 4 vCPUs (Intel Xeon).", "r²SCAN+rVV10 single point with band energies, 4 runs (cell with vacuum): from 76 s (40 atoms, 16 k-points, bands at 20 k-points) to 4.9 min (64 atoms, 15 k-points, bands at 22 k-points) on 16 vCPUs (Intel Xeon), summing to 11 min.", "HSE06 single point, 5 runs (cell with vacuum): from 98 s (24 atoms, 12 k-points) to 5.2 min (48 atoms, 6 k-points) on 16 vCPUs (Intel Xeon), summing to 16 min.", "Together these used 22 vCPU-hours and 52 s of an H100.", "These runs were for 8 cuts of its faces together."]}}